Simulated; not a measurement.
{"title": "Electromigration barriers: the Sc adatom on Al3Sc(210)", "crystal": {"formula": "Al3Sc", "structure": "L12", "space group": "Pm-3m (221)", "r²SCAN conventional cell's edges in Å, and its angles": [4.087, 4.087, 4.087, 90.0, 90.0, 90.0]}, "face": "An ideal cut, bare and relaxed, with no search for a reconstruction or segregation. It has Al outermost. Of this plane's 2 ideal cuts it's the lowest in r²SCAN, at the exact composition. Those cuts are all between whole layers. A face with only part of its top layer wasn't among them, and can be lower.", "method": "Plane-wave PAW DFT, in a periodic slab of 88 atoms, 9.1 Å thick, with its lowest layers held, about 15 Å of vacuum and a dipole correction, at the perfect crystal's lattice at 0 K, with no spin–orbit coupling or zero-point energy. The learned potential PET-MAD proposed the starting structures, and gives none of the values. Structures and vibrations are r²SCAN's, without spin, with 0.25 eV of Gaussian smearing and k-points about 0.26 Å⁻¹ apart. Energies are single points on an interpolated mesh that is twice as fine, extrapolated from 0.15 eV of smearing to none, each with a search for lower electronic and magnetic states at 0.38 Å⁻¹. PBEsol and RPBE take those structures, scaled to their own volumes of the crystal. The smooth cutoff's middle is 360 eV in r²SCAN and 360 eV in the others. The vibrations of the saddle of hop 3 were run separately, in 4 minutes on an H100, and aren't among its listed runs.", "lab_check": "This method missed its lab check. The main method differed from 11 measured barriers of a metal's own adatom, on faces of Al, Cu, Ir, Rh and W, by 22% on average (9 too high), and gave no value for 1 more. Our limit for passing is 20%. Vacancies, formation energies and compounds' faces are unchecked.", "our_tests": "In r²SCAN, on pure metals, larger slabs moved 47 defects' easiest barriers on average by 5% of their mean size (0.29 eV at most, and 8 by over 10%), their formation energies by 10% (0.22 eV, and 22), and 39 activation energies by 4% (0.28 eV, and 7). Denser k-points moved barriers and activation energies by under 1% on average, and δD's prefactor by up to twofold. Compounds' faces weren't tested so. A search can miss a lower form or route. ", "about": "As this defect travels it carries 1 Sc atom with it. A migration barrier is the highest saddle of the lowest route found on which the defect advances without end, over the lowest form that has the same atoms, which needn't lie on that route. How much it carries depends on its number too, so the activation energy adds its formation energy, with atoms taken from or given to the bulk. That is an effective energy at 300 °C, with the chemical potentials that the bulk's single defects set at the exact composition. δD is its number per area in equilibrium, with its vibrations' entropy, times its diffusion coefficient and an atom's volume, on a terrace with no steps or thermal expansion. Neither δD nor the activation energy is given where it forms for under 0.15 eV in this slab, since a face with so cheap a defect wouldn't stay as it was cut. Rates are from classical harmonic transition-state theory, with the forms in equilibrium with each other, and are poor for barriers under about 0.15 eV. All methods use r²SCAN's vibrations of all the free atoms, in which any mode under 1.0 THz counts as that, but for a saddle's unstable one. Diffusion is that of a walk on the listed hops. A hop with no prefactor of its own takes that of r²SCAN's limiting one, and a form with no vibrations of its own takes the entropy of r²SCAN's lowest. The walk's count of parallel paths can be threefold off. The temperatures stand for a working chip, an accelerated test and the hottest step in making its wiring, at zero pressure. The current's force isn't calculated here. Lengths are in Å, volumes in Å³, charges in e and moments in μB. Bader charges are rough, and are left out where the program found their basins unstable.", "search": {"about": "The potential tried the extra atom's hops, alone and in exchange with a neighbour. The defect could have at most two further misplaced atoms or empty sites, within about 5 Å, and no deeper than 1.6 Å. It sought no saddle over 7 eV. r²SCAN screened the likely hops by single points, and refined the lowest routes by climbing-image elastic bands.", "on the potential": {"forms": 17, "elastic bands": 200}, "in r²SCAN": {"single points": 27, "relaxations": 8, "elastic bands": 11}}, "effective formation energy of its lowest form, eV": {"r²SCAN": -0.06, "PBEsol": 0.01, "RPBE": -0.05, "spread": "0.06 eV"}, "supercell": [[8.1733, -9.138, 0.0], [8.1733, 9.138, 0.0], [0.0, 0.0, 24.0]], "top layers of the clean face, in r²SCAN": {"Al": {"mean Bader charge": -0.32}, "Sc": {"mean Bader charge": 1.35}}, "forms, with energies over each method's lowest": [{"form": 1, "energy, eV": {"r²SCAN": 0.0, "PBEsol": 0.0, "RPBE": 0.0}, "in r²SCAN": {"parts": [{"part": "Sc adatom", "height over the top": 0.89, "straight beneath": "Sc, 9.1 down", "neighbours": {"Al": "4 at 2.81 to 2.83, 2 at 2.87"}, "Bader charge": 1.28}], "structure": {"elements, in order": "Al24Sc8Al44Sc13", "positions": [[8.1733, -6.3966, 6.5], [10.2166, -1.8276, 6.5], [2.0433, 0.9138, 7.4138], [8.1733, -0.9138, 8.3276], [10.2166, -5.4828, 8.3276], [10.2166, -2.7414, 9.2414], [4.0866, 2.7414, 6.5], [14.3032, -1.8276, 6.5], [6.13, 0.9138, 7.4138], [12.2599, -0.9138, 8.3276], [6.13, 3.6552, 8.3276], [6.13, 6.3966, 9.2414], [8.1733, 2.7414, 6.5], [2.0433, -1.8276, 6.5], [10.2166, 0.9138, 7.4138], [8.1733, 8.2242, 8.3276], [10.2166, 3.6552, 8.3276], [10.2166, 6.3966, 9.2414], [12.2599, 2.7414, 6.5], [6.13, -1.8276, 6.5], [14.3032, 0.9138, 7.4138], [4.0866, -0.9138, 8.3276], [6.13, -5.4828, 8.3276], [6.13, -2.7414, 9.2414], [8.1733, -3.6552, 7.4138], [8.1733, -7.3104, 9.2414], [12.2599, -3.6552, 7.4138], [4.0866, 1.8276, 9.2414], [8.1733, 5.4828, 7.4138], [8.1733, 1.8276, 9.2414], [4.0866, -3.6552, 7.4138], [12.2599, 1.8276, 9.2414], [8.1753, -4.561, 10.1544], [2.0501, -0.0119, 10.1606], [10.2217, -6.403, 11.0807], [8.1816, -8.2192, 12.0478], [10.2141, -3.6234, 12.0397], [10.2041, -0.9032, 12.9993], [8.1436, -2.7637, 13.9417], [2.0588, 1.8715, 13.9354], [10.1826, -4.5547, 14.8189], [8.1188, -6.303, 15.5704], [10.1488, -1.9686, 15.6202], [12.26, -4.5636, 10.1603], [6.1233, -0.0119, 10.1607], [6.125, 2.735, 11.0805], [4.0868, 0.9093, 12.038], [6.1326, 5.5146, 12.0396], [14.3157, -0.9033, 12.9992], [12.2601, -2.7198, 13.8503], [6.1148, 1.8715, 13.9355], [6.1643, 4.5835, 14.8194], [4.0865, 2.8572, 15.6692], [14.3712, -1.9682, 15.62], [8.1712, 4.5771, 10.1544], [10.2155, -0.0087, 10.1556], [10.2156, 2.7301, 11.0785], [8.1648, 0.9186, 12.0481], [10.2166, 5.5095, 12.0457], [2.0548, -0.9071, 12.9916], [8.203, 6.3744, 13.9416], [10.2203, 1.8571, 13.9211], [10.2305, 4.5994, 14.7986], [8.2276, 2.8346, 15.5705], [2.0481, -1.938, 15.6258], [4.0866, -4.5614, 10.1508], [14.3043, -0.0086, 10.1559], [6.1308, -6.4078, 11.0786], [12.2598, 0.92, 12.0513], [6.1298, -3.6288, 12.0456], [6.1186, -0.9074, 12.9917], [4.0865, -2.7704, 13.9632], [14.2993, 1.8571, 13.9209], [6.1157, -4.5387, 14.7986], [12.2598, 2.8376, 15.564], [6.1252, -1.9383, 15.6257], [8.1679, -1.8236, 11.1165], [8.1801, -5.455, 12.8428], [8.2008, -9.1228, 14.8712], [12.2599, -1.8189, 11.1187], [4.0869, 3.6819, 12.8637], [4.0869, 0.0198, 14.8831], [8.1787, 7.3146, 11.1164], [8.1664, 3.6831, 12.8428], [8.1457, 0.0149, 14.8714], [4.0867, -1.8371, 11.1152], [12.2597, 3.6811, 12.8295], [12.2598, -0.027, 14.9193], [4.0868, 5.5552, 16.5385]]}}}, {"form": 2, "energy, eV": {"r²SCAN": 0.2, "PBEsol": 0.31, "RPBE": 0.21}, "in r²SCAN": {"parts": [{"part": "Sc adatom", "height over the top": 0.76, "straight beneath": "Sc, 9.0 down", "neighbours": {"Al": "2 at 2.79, 1 at 2.84, 1 at 2.90, 1 at 2.95, 1 at 3.16"}}], "dumbbell": "Sc and Al share Al's site, 3.16 Å apart.", "other atoms far off any site, with that distance": [["Al", 1.73]]}}, {"form": 3, "energy, eV": {"r²SCAN": 0.49, "PBEsol": 0.59, "RPBE": 0.48}, "in r²SCAN": {"parts": [{"part": "Sc on Al's site", "site's depth under the top": 0.1}, {"part": "Al adatom", "height over the top": 0.39, "straight beneath": "no atom", "neighbours": {"Al": "1 at 2.59, 2 at 2.66, 1 at 2.74", "Sc": "1 at 3.00"}}], "dumbbell": "Al and Al share Al's site, 2.74 Å apart.", "the parts' distances from each other, from an antisite's lattice site": [5.62], "other atoms far off any site, with that distance": [["Al", 1.36]]}}, {"form": 4, "energy, eV": {"r²SCAN": 0.57, "PBEsol": 0.66, "RPBE": 0.55}, "in r²SCAN": {"parts": [{"part": "Sc on Al's site", "site's depth under the top": 0.1}, {"part": "Al adatom", "height over the top": 0.5, "straight beneath": "no atom", "neighbours": {"Al": "1 at 2.60, 1 at 2.63, 1 at 2.78", "Sc": "1 at 2.98, 1 at 3.02, 1 at 3.33"}}], "dumbbell": "Al and Sc share Al's site, 2.98 Å apart.", "the parts' distances from each other, from an antisite's lattice site": [1.94], "other atoms far off any site, with that distance": [["Sc", 1.41]]}}, {"form": 5, "energy, eV": {"r²SCAN": 0.75, "PBEsol": 0.77, "RPBE": 0.73}, "in r²SCAN": {"parts": [{"part": "Sc adatom", "height over the top": 1.03, "straight beneath": "Al, 2.9 down", "neighbours": {"Al": "2 at 2.77, 1 at 2.87, 1 at 3.28", "Sc": "2 at 3.22"}, "moment": 0.56}]}}, {"form": 6, "energy, eV": {"r²SCAN": 1.73, "PBEsol": 1.75, "RPBE": 1.58}, "in r²SCAN": {"parts": [{"part": "Sc adatom", "height over the top": 1.58, "straight beneath": "Al, 2.7 down", "neighbours": {"Al": "1 at 2.69, 2 at 2.91, 1 at 3.00"}}]}}, {"form": 7, "energy, eV": {"r²SCAN": 1.97, "PBEsol": 2.01, "RPBE": 1.9}, "in r²SCAN": {"parts": [{"part": "Sc adatom", "height over the top": 1.6, "straight beneath": "Sc, 2.7 down", "neighbours": {"Sc": "1 at 2.70", "Al": "1 at 3.08, 1 at 3.11, 1 at 3.14"}, "moment": 0.81}]}}], "hops, with energies likewise": [{"hop": 1, "from form": 2, "to form": 1, "moves": ["Al goes 1.71 Å, from off the sites to Al's site"], "saddle, eV": {"r²SCAN": 0.26, "PBEsol": 0.29, "RPBE": 0.25}}, {"hop": 2, "from form": 4, "to form": 3, "moves": ["Al goes 1.53 Å, from Al's site to off the sites", "Sc goes 1.34 Å, from off the sites to Al's site", "Al goes 1.17 Å"], "saddle, eV": {"r²SCAN": 0.57, "PBEsol": 0.64, "RPBE": 0.54}}, {"hop": 3, "from form": 2, "to form": 3, "moves": ["Sc goes 2.1 Å, from off the sites to Al's site", "Al goes 1.46 Å, from Al's site to off the sites", "Al goes 1.21 Å"], "saddle, eV": {"r²SCAN": 0.66, "PBEsol": 0.76, "RPBE": 0.63}, "r²SCAN Vineyard prefactor from form 1, THz": 23.0}, {"hop": 4, "from form": 4, "to form": 5, "moves": ["Al goes 1.74 Å, from off the sites to Al's site", "Sc goes 1.32 Å"], "saddle, eV": {"r²SCAN": 0.8, "PBEsol": 0.81, "RPBE": 0.76}, "r²SCAN Vineyard prefactor from form 1, THz": 24.0}, {"hop": 5, "from form": 1, "to form": 6, "moves": ["Sc goes 2.4 Å"], "saddle, eV": {"r²SCAN": 1.77, "PBEsol": 1.76, "RPBE": 1.62}}, {"hop": 6, "from form": 5, "to form": 6, "moves": ["Sc goes 2.85 Å"], "saddle, eV": {"r²SCAN": 1.81, "PBEsol": 1.81, "RPBE": 1.65}}, {"hop": 7, "from form": 5, "to form": 7, "moves": ["Sc goes 2.78 Å"], "saddle, eV": {"r²SCAN": 1.97, "PBEsol": 2.01, "RPBE": 1.9}}, {"hop": 8, "from form": 7, "to form": 1, "moves": ["Sc goes 3.59 Å"], "saddle, eV": {"r²SCAN": 2.12, "PBEsol": 2.18, "RPBE": 2.02}, "r²SCAN Vineyard prefactor from form 1, THz": 30.0}], "directions": {"along [001]": {"the hops in one period of r²SCAN's route, each in some orientation and sense": [4, 4, 2, 3, 1, 1, 3, 2], "limiting hop": {"r²SCAN": 4, "PBEsol": 4, "RPBE": 4}, "migration barrier, eV": {"r²SCAN": 0.8, "PBEsol": 0.81, "RPBE": 0.76, "spread": "0.05 eV, or 7% of their mean size"}, "rates": {"r²SCAN unstable mode, i THz": 2.2, "r²SCAN Vineyard prefactor from form 1, in the fixed cell, THz": 24.0, "log10 of the passages over one such saddle each way, per second, over the number of defects in the lowest form": {"100 °C": {"r²SCAN": 2.5, "PBEsol": 2.4, "RPBE": 3.1, "spread": 0.7}, "300 °C": {"r²SCAN": 6.3, "PBEsol": 6.2, "RPBE": 6.7, "spread": 0.5}, "400 °C": {"r²SCAN": 7.3, "PBEsol": 7.3, "RPBE": 7.7, "spread": 0.4}}}, "log10 of the defect's own diffusion coefficient at 300 °C, in cm²/s": {"r²SCAN": -8.8, "PBEsol": -9.0, "RPBE": -8.4}, "limiting saddle, in r²SCAN": {"moving atoms": [{"element": "Al", "off the straight line": 0.09, "neighbours": {"Al": "1 at 2.62, 1 at 2.69, 1 at 3.29, 1 at 3.31", "Sc": "1 at 2.82, 1 at 2.95, 1 at 3.04"}}, {"element": "Sc", "off the straight line": 0.07, "neighbours": {"Al": "1 at 2.76, 2 at 2.82, 1 at 3.07", "Sc": "1 at 3.22, 1 at 3.32"}, "moment": 0.47}], "structure": {"elements, in order": "Al24Sc8Al44Sc13", "positions": [[8.1733, -6.3966, 6.5], [10.2166, -1.8276, 6.5], [2.0433, 0.9138, 7.4138], [8.1733, -0.9138, 8.3276], [10.2166, -5.4828, 8.3276], [10.2166, -2.7414, 9.2414], [4.0866, 2.7414, 6.5], [14.3032, -1.8276, 6.5], [6.13, 0.9138, 7.4138], [12.2599, -0.9138, 8.3276], [6.13, 3.6552, 8.3276], [6.13, 6.3966, 9.2414], [8.1733, 2.7414, 6.5], [2.0433, -1.8276, 6.5], [10.2166, 0.9138, 7.4138], [8.1733, 8.2242, 8.3276], [10.2166, 3.6552, 8.3276], [10.2166, 6.3966, 9.2414], [12.2599, 2.7414, 6.5], [6.13, -1.8276, 6.5], [14.3032, 0.9138, 7.4138], [4.0866, -0.9138, 8.3276], [6.13, -5.4828, 8.3276], [6.13, -2.7414, 9.2414], [8.1733, -3.6552, 7.4138], [8.1733, -7.3104, 9.2414], [12.2599, -3.6552, 7.4138], [4.0866, 1.8276, 9.2414], [8.1733, 5.4828, 7.4138], [8.1733, 1.8276, 9.2414], [4.0866, -3.6552, 7.4138], [12.2599, 1.8276, 9.2414], [8.1683, -4.5664, 10.1881], [2.0532, -0.0115, 10.1597], [10.2167, -6.3919, 11.0719], [8.176, -8.2311, 12.0052], [10.2062, -3.6249, 12.0454], [10.2064, -0.8867, 12.994], [8.1654, -2.7742, 14.0272], [2.1015, 1.8344, 13.7574], [10.2852, -4.4226, 14.7569], [10.2374, -1.8456, 15.6111], [12.257, -4.5574, 10.1525], [6.1331, -0.0165, 10.1566], [6.1285, 2.7396, 11.0736], [4.1226, 0.9106, 12.0376], [6.1289, 5.5332, 12.0473], [14.3023, -0.9003, 12.9535], [12.2836, -2.7096, 13.9781], [6.1137, 1.9011, 13.9808], [6.1178, 4.6475, 14.8255], [3.9412, 2.8794, 15.5721], [14.3189, -1.803, 15.61], [8.1754, 4.5786, 10.1507], [10.2052, -0.0095, 10.159], [10.2096, 2.737, 11.0778], [8.1505, 0.9207, 12.0511], [10.2209, 5.5084, 12.0449], [2.0584, -0.9131, 12.9739], [8.1559, 6.4052, 13.9634], [10.1722, 1.9003, 13.885], [10.1557, 4.652, 14.7683], [8.1746, 2.8956, 15.5828], [2.0201, -1.8965, 15.603], [4.0926, -4.5664, 10.1691], [14.3009, -0.0121, 10.1548], [6.1379, -6.3899, 11.0735], [12.2515, 0.9107, 12.0191], [6.1384, -3.6393, 12.1115], [6.1263, -0.9049, 13.0241], [4.099, -2.7965, 14.0138], [14.2929, 1.8105, 13.7627], [6.1322, -4.6074, 14.9492], [12.0213, 2.9553, 15.6658], [6.1241, -1.9256, 15.6459], [8.8072, -6.3264, 15.7826], [8.164, -1.8314, 11.1389], [8.1891, -5.484, 12.9296], [8.2107, -9.0504, 14.8118], [12.2458, -1.8336, 11.1128], [4.1143, 3.7112, 12.8313], [4.0753, 0.023, 14.8978], [8.1832, 7.301, 11.1072], [8.1441, 3.7046, 12.8318], [8.158, 0.041, 14.9], [4.1011, -1.8408, 11.1313], [12.246, 3.6708, 12.8551], [12.2527, 0.109, 14.8467], [6.2469, -7.2033, 16.5769]]}}}, "across [001]": {"the hops in one period of r²SCAN's route, each in some orientation and sense": [8, 5, 6, 7], "limiting hop": {"r²SCAN": 8, "PBEsol": 8, "RPBE": 8}, "migration barrier, eV": {"r²SCAN": 2.12, "PBEsol": 2.18, "RPBE": 2.02, "spread": "0.16 eV, or 7% of their mean size"}, "rates": {"r²SCAN unstable mode, i THz": 1.8, "r²SCAN Vineyard prefactor from form 1, in the fixed cell, THz": 30.0, "log10 of the passages over one such saddle each way, per second, over the number of defects in the lowest form": {"100 °C": {"r²SCAN": -15.1, "PBEsol": -16.0, "RPBE": -13.9, "spread": 2.1}, "300 °C": {"r²SCAN": -5.2, "PBEsol": -5.7, "RPBE": -4.3, "spread": 1.4}, "400 °C": {"r²SCAN": -2.4, "PBEsol": -2.8, "RPBE": -1.7, "spread": 1.1}}}, "log10 of the defect's own diffusion coefficient at 300 °C, in cm²/s": {"r²SCAN": -19.3, "PBEsol": -19.8, "RPBE": -18.4}, "limiting saddle, in r²SCAN": {"moving atoms": [{"element": "Sc", "off the straight line": 0.29, "neighbours": {"Al": "2 at 2.82", "Sc": "1 at 2.89"}, "Bader charge": 0.93, "moment": 0.83}], "structure": {"elements, in order": "Al24Sc8Al44Sc13", "positions": [[8.1733, -6.3966, 6.5], [10.2166, -1.8276, 6.5], [2.0433, 0.9138, 7.4138], [8.1733, -0.9138, 8.3276], [10.2166, -5.4828, 8.3276], [10.2166, -2.7414, 9.2414], [4.0866, 2.7414, 6.5], [14.3032, -1.8276, 6.5], [6.13, 0.9138, 7.4138], [12.2599, -0.9138, 8.3276], [6.13, 3.6552, 8.3276], [6.13, 6.3966, 9.2414], [8.1733, 2.7414, 6.5], [2.0433, -1.8276, 6.5], [10.2166, 0.9138, 7.4138], [8.1733, 8.2242, 8.3276], [10.2166, 3.6552, 8.3276], [10.2166, 6.3966, 9.2414], [12.2599, 2.7414, 6.5], [6.13, -1.8276, 6.5], [14.3032, 0.9138, 7.4138], [4.0866, -0.9138, 8.3276], [6.13, -5.4828, 8.3276], [6.13, -2.7414, 9.2414], [8.1733, -3.6552, 7.4138], [8.1733, -7.3104, 9.2414], [12.2599, -3.6552, 7.4138], [4.0866, 1.8276, 9.2414], [8.1733, 5.4828, 7.4138], [8.1733, 1.8276, 9.2414], [4.0866, -3.6552, 7.4138], [12.2599, 1.8276, 9.2414], [8.1788, -4.5608, 10.1539], [2.0377, -0.0136, 10.1476], [10.2197, -6.4024, 11.0769], [8.1559, -8.2225, 12.0368], [10.2306, -3.6355, 12.0574], [10.2323, -0.9139, 13.0011], [8.199, -2.7712, 13.9764], [2.0093, 1.8792, 13.9011], [10.2317, -4.5528, 14.8255], [8.1646, -6.267, 15.5762], [10.226, -1.9396, 15.6349], [12.2599, -4.5647, 10.1692], [6.1357, -0.0136, 10.1477], [6.1269, 2.7356, 11.0769], [4.0867, 0.9239, 11.99], [6.116, 5.5025, 12.0574], [14.2876, -0.9139, 13.0011], [12.2599, -2.7795, 13.9737], [6.1641, 1.8792, 13.9012], [6.1149, 4.5851, 14.8255], [4.0866, 2.6807, 15.6341], [14.2939, -1.9396, 15.6348], [8.1679, 4.5772, 10.1539], [10.2197, -0.0132, 10.1582], [10.2171, 2.7321, 11.075], [8.1906, 0.9155, 12.0368], [10.2146, 5.5106, 12.0454], [2.0021, -0.9139, 12.967], [8.1476, 6.3668, 13.9764], [10.2272, 1.8815, 13.9236], [10.223, 4.5986, 14.7897], [8.182, 2.8711, 15.5762], [2.0248, -1.9429, 15.5771], [4.0866, -4.5529, 10.1545], [14.3001, -0.0132, 10.1582], [6.1294, -6.4059, 11.075], [12.26, 0.9126, 12.0432], [6.132, -3.6274, 12.0454], [6.1712, -0.9139, 12.967], [4.0868, -2.7845, 13.9638], [14.2928, 1.8814, 13.9233], [6.1237, -4.5395, 14.7898], [12.2602, 2.8675, 15.5773], [6.1486, -1.943, 15.5772], [8.1861, -1.835, 11.127], [8.1678, -5.4486, 12.8313], [8.1286, -9.1035, 14.8716], [12.2599, -1.8293, 11.1199], [4.0867, 3.6551, 12.8816], [4.0867, 0.016, 14.6727], [8.1605, 7.303, 11.127], [8.1788, 3.6895, 12.8313], [8.218, 0.0345, 14.8717], [4.0867, -1.8229, 11.134], [12.2599, 3.6786, 12.828], [12.26, 0.0164, 14.8987], [4.0867, -1.141, 17.3204]]}}}}, "for reference, copper's adatom on (111), calculated alike": {"migration barrier, eV": {"r²SCAN": 0.05, "PBEsol": 0.05, "RPBE": 0.05}, "activation energy, with its formation, eV": {"r²SCAN": 0.94, "PBEsol": 0.99, "RPBE": 0.75}}, "doubts": ["In r²SCAN the Al vacancy on (210) forms for under 0.15 eV, so in equilibrium this face wouldn't stay as it was cut.", "Some of these results are doubtful; see the notes after them."], "notes_on_the_results": {"doubts": ["On the potential it also had a lower form that was too wide, deep or tangled to be followed.", "The search found other magnetic states, lower by up to 0.23 eV in r²SCAN, 0.06 eV in PBEsol and 0.10 eV in RPBE. Their energies are used, but their structures weren't relaxed again. r²SCAN tends to overstate metals' magnetism.", "In r²SCAN the Al adatom on (210) forms for under 0.15 eV, so in equilibrium this face wouldn't stay as it was cut.", "In r²SCAN the Sc adatom on (210) forms for under 0.15 eV, so in equilibrium this face wouldn't stay as it was cut."]}, "run_times": ["r²SCAN relaxation of the crystal, and its stresses in each functional, in the DFT code (4 atoms): 18 s on 16 vCPUs (AMD EPYC).", "r²SCAN relaxation of the clean face in the DFT code (22 atoms): 18 s on 16 vCPUs (AMD EPYC).", "r²SCAN relaxation (88 atoms): 27 s on 16 vCPUs (Intel Xeon 6975P-C).", "r²SCAN single point, with a search for lower electronic states, in the DFT code (88 atoms): 216 s on 16 vCPUs (Intel Xeon).", "PBEsol single point, with a search for lower electronic states, in the DFT code, 16 runs (88 to 89 atoms): 13 to 27 s each on one H100.", "RPBE single point, with a search for lower electronic states, in the DFT code, 16 runs (88 to 89 atoms): 14 to 26 s each on one H100.", "r²SCAN vibrations in the DFT code (88 atoms): 45 s on one H100.", "search for forms and paths on a learned potential (89 atoms): 1,463 s on 16 vCPUs (AMD EPYC).", "r²SCAN single points on proposed structures in the DFT code, 5 runs (89 atoms): 10 to 14 s each on one H100.", "r²SCAN relaxation, 8 runs (89 atoms): 10 to 19 s each on one H100.", "r²SCAN climbing-image elastic band in the DFT code, 11 runs (89 atoms): 18 to 33 s each on one H100.", "r²SCAN single point, with a search for lower electronic states, in the DFT code, 15 runs (89 atoms): 16 to 41 s each on one H100.", "r²SCAN vibrations, for some of the atoms, in the DFT code, 10 runs (89 atoms): 845 to 3,081 s each on 16 vCPUs (AMD EPYC, AMD EPYC 9755, AMD EPYC 9R45, Intel Xeon, Intel Xeon 6975P-C)."]}